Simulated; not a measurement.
{"formula": "FeP2", "space_group": "Pnnm", "property": "point defect", "of": {"defect": "O on P's site"}, "method": {"name": "DD-RSH-CAM supercell at one k-point, with the atoms held where r²SCAN left them after a search in PBEsol, and corrected for its size", "program": "VASP 6.6.1, with our DFT code for the band gap and the permittivities, and pydefect 0.10.1 for the correction", "known_error": "Seventeen donors' levels were 0.19 eV from measured ones on average, but the six deeper than 0.1 eV were 0.4 off and the worst 1.7."}, "notes": ["Charges from +1 to −1 were calculated, in a supercell of 72 atoms whose images lie 9.9 Å apart. There, at one mean-value k-point, away from Γ, VASP relaxed eleven defect structures with PBEsol, and then, with r²SCAN, the best at each charge that the defect held. A relaxation stops, often at its first step in the second functional, once it is predicted to gain under 4 meV more in the first or 8 meV in the second, and that gain is counted. One that runs out of steps may have up to 50 meV left. The size correction (after Kumagai and Oba) uses a static permittivity of 27 to 37 by axis.", "Only the nearest neighbours are listed, so longer bonds may be left out."], "caution": "Some of these results are doubtful; see the notes after them.", "structure": {"cell": {"a": 4.928, "b": 5.633, "c": 2.718}, "sites": [["Fe", "2a", 0, 0, 0], ["P", "4g", 0.1713, 0.3692, 0]], "relaxed_in": "r²SCAN", "starting_structure": "a calculated one from the Materials Project"}, "values": {"host_band_gap_eV": 1.64}, "ground_state": {"method": "r²SCAN", "program": "our DFT code", "energy_above_hull_meV_per_atom": 0, "magnetic_order": "none"}, "notes_on_the_results": {"notes": ["VASP then ran DD-RSH-CAM on two of the defect's structures and on the perfect cell, with the atoms held. Those are the states that were stable in r²SCAN or might become so, and the hybrid hasn't tested any other charge. The valence-band top is the perfect cell's highest level, moved by r²SCAN's step from its k-point to the true top, and the gap of 1.6 eV is DD-RSH-CAM's by our DFT code. DD-RSH-CAM's share of exact exchange falls from 100% at short range to 5% at long range, which is the inverse of the crystal's electronic permittivity, and is half way between at 0.3 Å. Where a band edge is made of d levels whose shell isn't full, DD-RSH-CAM's gap can be far too wide: by 1 to 3 eV in the monoxides from MnO to NiO (Liu et al., 2020, J. Phys.: Condens. Matter 32, 015502). In our tests it is 0.7 eV too wide in TiO₂, whose shell is empty, and in LiCoO₂, whose cobalt has no moment, it is 6.5 eV where HSE06 gives 4.2.", "In a hybrid, at least one of this crystal's defects came out stable throughout the gap with its spin spread over many atoms. So the host's own atoms probably take moments in any cell that has spin, which then lies far too low beside those that were run without it. No charge or level here is settled.", "As the Fermi level rises through the gap, the defect's charge seems to go from +1 to −1. (+1/−1) isn't settled: at a charge of 0, not every starting structure settled in the search for a distortion that traps its electron. Whatever that state's energy, the charges +1 and −1 cross 1.34 eV above the valence-band top and 0.30 eV below the conduction-band bottom, so the donor level is at least that deep. The charge of −1 may not be stable at all, since the state at a charge of 0 may lie lower.", "Counting from the valence-band top, the study from r²SCAN's energies, in HSE06's gap of 1.6 eV, has (+1/−1) unsettled at 1.03 eV. Not all of that study's levels are settled.", "At a charge of +1, it has 3 P at 1.80 to 2.81 Å and 2 Fe at 2.09 Å, where P had 3 Fe at 2.24 Å and 3 P at 2.24 to 2.72 Å (of which 1 Fe is now 2.59 Å away), and lies 0.3 Å off the site. At a charge of −1, it has 3 P at 1.64 to 2.79 Å and 1 Fe at 2.38 Å, where P had 3 Fe at 2.24 Å and 3 P at 2.24 to 2.72 Å (of which 2 Fe are now 2.50 Å away), and lies 0.4 Å off the site.", "At a charge of +1, DD-RSH-CAM leaves a force of 1.2 eV/Å, net of any in the perfect cell, on an atom, so that state might gain up to some tenths of an eV by relaxing.", "Not every starting structure settled in the search for a distortion that traps an electron at a charge of +1, so a lower state at a charge of 0 may have been missed.", "The remaining notes are on the crystal's structure and ground state.", "At its size, the gap in r²SCAN is typically 20 to 40% too narrow, by our tests, and can be under half the real one."]}, "run_times": {"this_property": ["Our DFT code, r²SCAN DFPT permittivity and Born charges with their ground state (6 atoms, 320 k-points, further k-points of its own for the field's response): 16 s on 16 vCPUs (AMD EPYC).", "Our DFT code, RPA@r²SCAN dielectric matrix at one q-point with its ground state (6 atoms, 8 k-points, 677 empty bands, 150 eV screening cutoff): 9 s on 4 vCPUs (AMD EPYC).", "Our DFT code, DD-RSH-CAM single point (6 atoms, 250 k-points): 29 s on 16 vCPUs (AMD EPYC).", "Our DFT code, DD-RSH-CAM's screened stand-in single point with band energies, 2 runs (6 atoms, 250 k-points): 42 s (bands at 1 k-point) and 67 s (bands at 5 k-points) on 16 vCPUs (AMD EPYC).", "Our DFT code, r²SCAN single point (6 atoms, 108 k-points): 5 s on 4 vCPUs (AMD EPYC).", "Our DFT code, HSE06 single point with band energies (6 atoms, 250 k-points, bands at 5 k-points): 66 s on 16 vCPUs (AMD EPYC).", "Our DFT code, r²SCAN single point with band energies (6 atoms, 270 k-points, bands at 4 k-points): 5 s on 4 vCPUs (AMD EPYC).", "Our DFT code, r²SCAN DFPT Γ-point phonons, permittivity and Born charges with their ground state (6 atoms, 320 k-points, further k-points of its own for the field's response): 24 s on 16 vCPUs (AMD EPYC).", "pydefect, finite-size charge corrections, 12 runs: 2 to 3 s each on 4 vCPUs, summing to 25 s.", "Its runs, timed or not, include those on the perfect crystal, and the semilocal search for the defect's structures."]}}